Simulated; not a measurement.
{"formula": "Ti2CuAl", "space_group": "P4/mmm", "property": "electric field gradients and quadrupole couplings", "method": {"name": "r²SCAN", "program": "dft", "known_error": "In our tests on 74 crystals, none a known magnet or with a U, 83 quadrupole couplings lay typically 10% from the measured ones, but small ones can be far off, and in four salts with nearly degenerate d orbitals Fe's Mössbauer splittings were mostly 1.6 to 3 times too large."}, "notes": ["The gradients are for atoms at rest. Vzz is the tensor's principal value of largest size. A coupling is the size of eQVzz/h, for the isotope's tabulated quadrupole moment Q (Stone, IAEA, INDC(NDS)-0833, 2021).", "The remaining notes are on the crystal's structure and ground state.", "r²SCAN can give a metal moments that are too large, or that the real one lacks, and can choose the wrong order."], "caution": "Some of these results are doubtful; see the notes after them.", "values": {"sites": {"Ti": {"Vzz_1e21_V_per_m2": 1.78, "asymmetry": 0.09, "isotope": "49Ti", "quadrupole_coupling_size_MHz": 10.7, "highest_NQR_line_MHz": 2.28}, "Cu": {"Vzz_1e21_V_per_m2": -3.74, "asymmetry": 0.1, "Vzz_axis": "along c", "isotope": "63Cu", "quadrupole_coupling_size_MHz": 19.9, "highest_NQR_line_MHz": 9.97}, "Al": {"Vzz_1e21_V_per_m2": -2.17, "asymmetry": 0.09, "isotope": "27Al", "quadrupole_coupling_size_MHz": 7.69, "highest_NQR_line_MHz": 2.3}}}, "structure": {"cell": {"a": 2.799, "c": 7.734}, "sites": [["Ti", "2g", 0, 0, 0.2371], ["Cu", "1c", 0.5, 0.5, 0], ["Al", "1d", 0.5, 0.5, 0.5]], "relaxed_in": "r²SCAN", "starting_structure": "a calculated one from the Alexandria database"}, "ground_state": {"method": "r²SCAN", "program": "dft", "energy_above_hull_meV_per_atom": 50, "magnetic_order": "antiferromagnetic", "kind_of_order_is_decided_in_this_method": false}, "notes_on_the_results": {"notes": ["By Löwdin's projections, Cu's d orbitals hold 9.65 electrons, and dxy + dx²−y² − (dxz + dyz)/2 − dz² is +0.02, with z along the axis of Vzz. These counts move charge from anions to cations, so they compare only between sites with like neighbours, and to about 0.03 electron. A positive imbalance makes Vzz more positive, but uneven p orbitals, which aren't counted, often outweigh it.", "At Ti and Al, a coarser mesh of k-points may change the gradient by up to a quarter, or by 0.04 × 10²¹ V/m² where it is small.", "The gradients are those of the magnetic state, whose order, uneven filling of the orbitals or slight distortion can give a site a gradient or an asymmetry that the structure's symmetry forbids. Where it makes a site's atoms differ, the largest is given. Vzz runs from −3.74 to −3.45 at Cu and from −2.17 to −2.07 at Al. An NQR line leaves out the hyperfine field of that order, which would split it.", "The remaining notes are on the crystal's structure and ground state.", "The magnetic order is undecided, since the lowest states are too close to rank with confidence.", "In its magnetic order, a distortion strains the crystal by up to 0.6% and shifts atoms by up to 0.02 Å, which is averaged out in the structure that is given."]}, "run_times": {"this_property": ["r²SCAN single point with electric field gradients, 2 runs (16 atoms, spin-polarised): 35 s (390 k-points) and 52 s (768 k-points) on 16 vCPUs (AMD EPYC).", "r²SCAN single point (16 atoms, 864 k-points, spin-polarised): 1.8 min on 16 vCPUs (AMD EPYC).", "Together these used 52 vCPU-minutes."]}}